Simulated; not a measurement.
{"step": "SiH3CH3* → SiH2CH3* + H*", "face": "δ-Ni₂Si(100)", "about": "Part of a network of reactions for the thermal atomic layer deposition of Ni2Si on itself. The slab was cut from the crystal at rev-vdW-DF2's lattice (a = 5.016, b = 3.715, c = 7.040 Å), and is 6.9 Å thick, with its lowest 44% of atoms held and Ni outermost. In rev-vdW-DF2 it had the lowest surface energy, by only 1 to 3%, of 57 endings of 9 low-index faces that aren't polar, each in its smallest cell, at chemical potentials midway between those of the film's equilibria with its two neighbouring solids. In rev-vdW-DF2's tests of this slab with Cl, CO and an adatom, a finer k-mesh than the energies' moved an energy of adsorption by up to 0.007 eV (0.5%), a wider cell (where the site was the same) by 0.009 eV (0.7%), and more held layers by 0.07 eV (5.0%), where the percentages are of those energies' mean size. The film is taken to be this form of the crystal, though it may grow in another, or be amorphous.", "method": "Plane-wave PAW DFT in our DFT code. rev-vdW-DF2 made the structures and vibrations, from starts that learned potentials proposed, and r²SCAN+rVV10, optB88-vdW and RPBE are single points on those structures. optB88-vdW is close kin to rev-vdW-DF2, so their agreement shows little, and RPBE has no dispersion, so it binds large fragments too weakly. A star marks what is adsorbed. Each fragment is alone in its cell on a clean face, where a film that grows is crowded and rough. Energies are electronic, with no zero-point energy unless they say so. The slab is Ni48Si24, with its lowest 32 atoms held, in a cell of 1.05 nm² by 25 Å, with a dipole correction. Its k-mesh is 2×2 shifted for structures and 3×3 for energies, which are extrapolated from a Gaussian smearing of 0.2 eV. Each energy had a search for lower electronic states. rev-vdW-DF2's also tested for a magnet, and the other methods have spin only where it found one. Wavenumbers are with the slab held still, so by the reduced mass the stretch of a bond to one of its atoms is too low, by up to about half where that atom is much the lighter. Reactants and products are each at their lowest found, and apart, from runs that aren't among those timed here. For a metal complex that any cycle doses, a whole silane, H2, O2, O3 and N2O, that is only among the forms in which it lands from the gas. Free molecules and solids were relaxed in rev-vdW-DF2 too, in cells and meshes of their own, and each method has one cutoff for them and the slab. Atoms count as bonded within 1.22 times the sum of their covalent radii plus 0.1 Å, and hollows of different stacking aren't told apart.", "search": "The learned potential PET-MAD began 18 scans and 40 guesses with the bonds half made, and refined the lowest, which it also tried at 24 other places. Another learned potential climbed from 32 copies of the lowest tops. DFT tried 2 of the lowest paths, and a lower one may exist. Moves between sites and conformers are taken to be faster than the step. One calculator jumped between all these structures, which is the likely cause of any warning on its trajectory's energy.", "known_errors": ["Against 15 barriers of small molecules on Ru, Rh, Ir and NiAl, derived from measurements (three are those of functionals that match molecular beams, one of them RPBE), the mean absolute error was 0.41 eV (46% of the mean size) in rev-vdW-DF2, 0.50 (55%) in r²SCAN+rVV10, 0.35 (39%) in optB88-vdW and 0.16 (18%) in RPBE. On average rev-vdW-DF2 put the 7 from the gas 0.56 eV (77%) too low, the 5 splittings on the surface 0.29 eV (31%) too low and the 3 recombinations 0.28 eV (22%) too high. In rev-vdW-DF2, 29 differences between them of over 0.2 eV (0.87 on average) were 58% off, and 86% had the right sign. So rev-vdW-DF2 missed our pass mark (0.2 eV and 25%, with differences under 50% off and 85% right in sign). RPBE met it. Trends between faces are barely tested. No measured case had a halogen, a precursor or a large ligand, or was on Mo or a silicide.", "A random 162 steps were searched again on PET-MAD alone, about three times as hard and from another seed. In rev-vdW-DF2 its top was over 0.1 eV lower (about 14% of a typical barrier) in 24, and that much higher in 11. Only 10 of the lower ones were converged saddles that lead to the products, and those were at most 0.5 eV lower.", "As a test of the program alone, VASP made r²SCAN+rVV10 single points on the same structures for 1099 steps of smaller fragments without spin. Its barriers differed from our DFT code's by a mean 0.004 eV (0.6% of their mean size), and by at most 0.03."], "outcome": "The top is a saddle that was converged on DFT's forces, with a negative curvature along its mode. DFT relaxations from its two sides gave the structures before and after it. Those could stop at 0.05 eV/Å, so either may be a shelf and no true minimum.", "top_above_the_reactants_eV": {"rev-vdW-DF2": 0.19, "r²SCAN+rVV10": 0.22, "optB88-vdW": 0.21, "RPBE": 0.17, "range": "0.05 eV, 25% of their mean size (0.03 eV without RPBE)"}, "top_above_the_free_molecule_eV": {"rev-vdW-DF2": -1.61, "r²SCAN+rVV10": -1.88, "optB88-vdW": -1.45, "RPBE": -0.87, "range": "1.01 eV, 70% of their mean size (0.43 eV without RPBE)", "signs": "agree"}, "reaction_energy_eV": {"rev-vdW-DF2": -0.46, "r²SCAN+rVV10": -0.55, "optB88-vdW": -0.32, "RPBE": -0.39, "range": "0.23 eV, 53% of their mean size (0.23 eV without RPBE)", "signs": "agree"}, "rates": {"about": "By transition-state theory, at kT/h over the highest in free energy of the top and the two sides, with no tunnelling, diffusion or count of equivalent paths. Where two fragments meet, a constant is per site, and is to be multiplied by both coverages. The adsorbate's atoms vibrate harmonically on a rigid slab, with imaginary modes and those under 50 cm⁻¹ raised to that, which understates the entropy of what is loosely bound.", "°C": [200, 300, 400], "forward": {"rev-vdW-DF2_zero_point_change_to_the_top_eV": -0.05, "rev-vdW-DF2_prefactor_over_the_top_at_300_°C_per_s": "1.2e+13", "log10_rate_constant_per_s": {"rev-vdW-DF2": [11.6, 11.9, 12.1], "r²SCAN+rVV10": [11.2, 11.6, 11.8], "optB88-vdW": [11.3, 11.6, 11.9], "RPBE": [11.7, 12.0, 12.2], "range": [0.5, 0.4, 0.4], "range_without_RPBE": [0.4, 0.3, 0.3]}}, "backward": {"rev-vdW-DF2_zero_point_change_to_the_top_eV": -0.01, "rev-vdW-DF2_prefactor_over_the_top_at_300_°C_per_s": "1.4e+13", "log10_rate_constant_per_s": {"rev-vdW-DF2": [6.3, 7.5, 8.4], "r²SCAN+rVV10": [5.0, 6.5, 7.5], "optB88-vdW": [7.5, 8.6, 9.3], "RPBE": [7.1, 8.2, 9.0], "range": [2.5, 2.1, 1.8], "range_without_RPBE": [2.5, 2.1, 1.8]}}, "from_the_gas": {"about": "Of an ideal gas that is trapped at every collision, and then either leaves or takes this step, on 15 sites a nm².", "collisions_per_site_and_s_at_10_Pa": [12000.0, 11000.0, 10000.0], "log10_chance_per_collision": {"rev-vdW-DF2": [0.0, 0.0, 0.0], "r²SCAN+rVV10": [0.0, 0.0, 0.0], "optB88-vdW": [0.0, 0.0, 0.0], "RPBE": [0.0, 0.0, 0.0], "range": [0.0, 0.0, 0.0], "range_without_RPBE": [0.0, 0.0, 0.0]}}}, "in_rev-vdW-DF2": {"apart": {"SiH3CH3*": "Si to 2 Ni; H to 1 Ni (×2)", "SiH2CH3*": "Si to 3 Ni; H to 1 Ni (×2)", "H*": "H to 2 Ni"}, "along_the_path": {"before": {"eV_against_the_top_on_the_structures_mesh": -0.18, "parting_Si5–H8_Å": 1.79, "bonded": "Si to 2 Ni; H to 1 Ni (×2)"}, "top": {"eV_against_the_top_on_the_structures_mesh": 0.0, "parting_Si5–H8_Å": 2.19, "bonded": "Si to 2 Ni; H to 1 Ni (×2)"}, "after": {"eV_against_the_top_on_the_structures_mesh": -0.17, "parting_Si5–H8_Å": 2.74, "bonded": "Si to 2 Ni; H to 1 Ni; H to 2 Ni"}}, "at_the_top": {"bonds_to_the_slab_Å": {"Si5–Ni(s)": [2.32, 2.38], "H7–Ni(s)": [1.54], "H8–Ni(s)": [1.51]}, "own_bonds_Å": {"C1–H2": 1.1, "C1–H3": 1.1, "C1–H4": 1.1, "C1–Si5": 1.89, "Si5–H6": 1.5, "Si5–H7": 1.74}, "bader_charge_e": 0.08, "bader_charges_e": {"C1": -0.7, "H2": 0.02, "H3": 0.01, "H4": 0.02, "Si5": 1.99, "H6": -0.65, "H7": -0.44, "H8": -0.17}, "work_function_eV": {"clean": 4.95, "with_it": 4.84}, "d_band_centre_of_the_bonded_atoms_when_clean_eV": -1.34, "largest_move_of_a_slab_atom_Å": 0.38, "wavenumbers_cm-1": "482i 52 106 154 173 195 246 325 413 648 683 756 762 869 1036 1225 1397 1401 1712 1806 2112 2931 3015 3021", "structure_Å": "C1 0.00 0.00 2.73; H2 -0.75 0.67 3.16; H3 -0.52 -0.75 2.11; H4 0.52 -0.52 3.55; Si5 1.23 0.99 1.70; H6 2.07 1.81 2.63; H7 2.46 -0.23 1.59; H8 0.70 3.05 1.19; Ni(s) 2.53 -0.13 0.05; Ni(s) 0.15 2.21 0.06"}}, "doubts": ["Some of these results are doubtful; see the notes after them."], "notes_on_the_results": {"doubts": ["On PET-MAD the molecule broke as it landed in 7 of 40 tries, so it probably also has a faster way to split than this one."]}, "run_times": ["a search for a fragment's poses with the learned potential PET-MAD (80 atoms): 400 s on 16 vCPUs (AMD EPYC).", "a search for a step's saddles with the learned potential PET-MAD (80 atoms): 605 s on 16 vCPUs (AMD EPYC).", "rev-vdW-DF2 search for a saddle and its ends in our DFT code, with the learned potential PET-MAD choosing the steps (80 atoms): 438 s on 16 vCPUs (AMD EPYC).", "rev-vdW-DF2 relaxation of a slab in our DFT code (72 atoms): 23 s on 16 vCPUs (AMD EPYC).", "rev-vdW-DF2 single point on a slab in our DFT code, with a search for lower electronic states, 3 runs (72 to 80 atoms): 17 to 337 s each on 16 vCPUs (AMD EPYC).", "r²SCAN+rVV10 single point on a slab in our DFT code, with a search for lower electronic states, 2 runs (72 to 80 atoms): 100 to 139 s each on 16 vCPUs (AMD EPYC).", "optB88-vdW single point on a slab in our DFT code, with a search for lower electronic states, 2 runs (72 to 80 atoms): 37 to 111 s each on 16 vCPUs (AMD EPYC, Intel Xeon).", "RPBE single point on a slab in our DFT code, with a search for lower electronic states, 2 runs (72 to 80 atoms): 30 to 48 s each on 16 vCPUs (AMD EPYC).", "searches for saddles and their ends with a learned potential, and not DFT (80 atoms): 19 s on one shared H100.", "rev-vdW-DF2 force constants of an adsorbate by finite differences in our DFT code, 2 runs (80 atoms): 347 to 481 s each on 16 vCPUs (AMD EPYC, Intel Xeon)."]}